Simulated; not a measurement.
{"formula": "Y2Mg3Zn2", "space_group": "C2/m", "property": "plasma frequency and Fermi velocity", "method": {"name": "r²SCAN", "program": "The DFT code and BoltzTraP2 26.3.1", "known_error": "In our tests on 28 metals, its plasma frequencies missed the measured ones by 13% in the median and were mostly too high, most of all in the magnets Fe and FeSn, at 1.7 and 2.6 times the measured."}, "notes": ["BoltzTraP2 interpolated the bands from 2806 irreducible k-points. The sums over the Fermi surface are at 300 K, without spin–orbit coupling. The plasma frequency is Drude's, unscreened. All electrons are taken to have one mean free path λ, which isn't calculated. Correlations that make electrons heavier are left out."], "values": {"plasma_frequency_eV": 3.93, "rms_fermi_velocity_1e5_m_per_s": 4.28, "resistivity_times_mean_free_path_1e-16_ohm_m2": 14.9, "lowest_plasma_frequency_eV": 3.3, "highest_plasma_frequency_eV": 4.69, "resistivity_times_mean_free_path_along_best_axis_1e-16_ohm_m2": 10.9, "resistivity_times_mean_free_path_along_worst_axis_1e-16_ohm_m2": 20.5}, "structure": {"cell": {"a": 10.522, "b": 4.404, "c": 7.069, "beta": 99.7}, "sites": [["Y", "4i", 0.3722, 0, 0.643], ["Mg", "2a", 0, 0, 0], ["Mg", "4i", 0.3156, 0, 0.1382], ["Zn", "4i", 0.0862, 0, 0.648]], "relaxed_in": "r²SCAN", "starting_structure": "a calculated one from the Alexandria database"}, "ground_state": {"method": "r²SCAN", "program": "dft", "energy_above_hull_meV_per_atom": 57, "magnetic_order": "none"}, "notes_on_the_results": {"notes": ["The plasma frequency is 4.69 eV along b, 3.67 at 15° from the normal to the bc plane and 3.30 at 15° from c, with a root mean square of 3.93. On their own k-mesh, these sums have 0.74 states per eV and atom at the Fermi level.", "The resistivity times λ is 10.9 × 10⁻¹⁶ Ω m² along b, 16.4 normal to the bc plane and 20.5 along c, with a harmonic mean of 14.9."]}, "run_times": {"this_property": ["r²SCAN single point with band energies, 7 runs (7 atoms, 300 k-points): from 10 s (bands at 164 k-points) to 31 s (bands at 2,806 k-points) on 16 vCPUs (AMD EPYC), summing to 1.9 min.", "BoltzTraP2, band interpolation and Boltzmann transport, 4 runs (7 atoms, 7 bands): from 5 s (396 irreducible k-points) to 36 s (2,806 irreducible k-points) on 4 vCPUs, summing to 54 s.", "Together these used 35 vCPU-minutes."]}}